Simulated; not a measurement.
{"formula": "ErCl3", "space_group": "C2/m", "property": "relaxed structure and ground state", "method": {"name": "rVV10", "program": "VASP 6.6.1", "in_general": "The crystal is relaxed with density functional theory in VASP, a plane-wave PAW code, using rVV10, a nonlocal van der Waals functional, with spin. DFT starts from a learned potential's guess (PET-MAD or PET-OMat) where that lies near the starting structure, and from the starting structure too where the guess goes far. A few collinear magnetic orders are tried wherever a moment survives, and the relaxation keeps the starting symmetry unless such an order lowers it. All this is at 0 K, for perfectly ordered crystals, without zero-point energy, spin–orbit coupling or a Hubbard U. VASP gives the energies, forces and stresses, and our own optimiser moves the atoms and the cell, with the stress corrected for the finite cutoff.", "caveats": ["Holding 4f in the core can leave false steps in formation energy against La and Lu, which keep it in the valence. We haven't measured them in rVV10. A frozen 4f shell overstates the lanthanides' contraction. In our r²SCAN tests against measured cells, insulators' volumes were typically 2% too large with Pr or Nd and 1 to 2% too small with Dy to Tm, against 0.5% too large with Y, La or Lu.", "Our PAW files hold the 4f electrons of Er in the core, as those of a trivalent ion, so its 4f moments and levels are left out unless a method treats that shell by name."]}, "notes": ["Er is calculated as trivalent, with its 4f electrons held in the core, so their moment and levels are left out.", "Holding 4f in the core can leave false steps in formation energy against La and Lu, which keep it in the valence. We haven't measured them in rVV10. A frozen 4f shell overstates the lanthanides' contraction. In our r²SCAN tests against measured cells, insulators' volumes were typically 2% too large with Pr or Nd and 1 to 2% too small with Dy to Tm, against 0.5% too large with Y, La or Lu."], "values": {"volume_Å3_per_atom": 29.24, "density_g_per_cm3": 3.88, "formation_energy_eV_per_atom": -2.479, "band_gap_eV": 4.48, "least_direct_gap_eV": 4.58, "magnetic_order_without_4f_moments": "none"}, "structure": {"cell": {"a": 6.807, "b": 11.736, "c": 6.281, "beta": 111.18}, "sites": [["Er", "4g", 0, 0.1663, 0], ["Cl", "4i", 0.2246, 0, 0.2569], ["Cl", "8j", 0.2409, 0.1763, 0.7522]], "relaxed_in": "rVV10", "starting_structure": "a measured one from the Crystallography Open Database", "before_relaxation": {"space_group": "C2/m", "cell": {"a": 6.804, "b": 11.746, "c": 6.319, "beta": 110.85}, "sites": [["Er", "4g", 0, 0.1662, 0], ["Cl", "4i", 0.2199, 0, 0.2475], ["Cl", "8j", 0.2411, 0.1776, 0.7537]]}}, "measured": ["Measured at an unlisted temperature: a = 6.804 Å, b = 11.746 Å, c = 6.319 Å and β = 110.85° (European Physical Journal B, 2000; COD 6000034). The relaxed volume is 0.9% smaller. In the measured cell, the relaxed fractional coordinates put every atom within 0.06 Å of its measured place."], "notes_on_the_results": {"notes": ["Relaxed ErCl₃: space group C2/m, 8 atoms in the primitive cell, 29.24 Å³ per atom, 3.88 g/cm³", "Neighbours: Er has 6 Cl at 2.64 Å [ErCl₆ octahedron, angles 84 to 93°]. Cl1 has 2 Er at 2.64 Å (95° apart). Cl2 has 2 Er at 2.64 Å (96° apart). The shortest Er–Er distance is 3.90 Å.", "The strongest bonds, judged by their lengths, form layers, and the shortest contact between those is Cl–Cl at 3.64 Å.", "DFT ends in this structure both from the starting structure and from a learned potential's guess.", "Formation energy: −2.479 eV per atom, from hcp Er (space group P6_3/mmc) and Cl₂ molecules.", "Magnetism: no moments survive from a start with parallel spins. Er's 4f moment is left out, since its 4f electrons are held in the core.", "Band gap (rVV10): 4.48 eV, indirect, from Γ to the zone-boundary point k = (0, 1, 0). The least direct gap is 4.58 eV, at the zone-boundary point k = (0, 1, 0). Here k is in the reciprocal axes of the conventional cell."]}, "run_times": {"this_calculation": ["VASP, rVV10 single point, 2 runs (8 atoms, 3×3×3 k-mesh, spin-polarised, light settings): 53 to 59 s each on 16 vCPUs (AMD EPYC).", "The learned potential PET-OMat, finite-difference Hessian to precondition DFT's relaxation, 4 runs (8 atoms): 8 to 12 s each on 4 vCPUs (AMD EPYC), summing to 39 s.", "VASP, rVV10 relaxation, 4 runs (8 atoms): from 99 s (20 k-points, 3 steps) to 5.6 min (3×3×3 k-mesh, 10 steps) on 16 vCPUs (AMD EPYC), summing to 13 min.", "VASP, rVV10 single point with band energies (8 atoms, 36 k-points, bands at 107 k-points): 1.8 min on 16 vCPUs (AMD EPYC).", "Together these used 4.4 vCPU-hours."]}}